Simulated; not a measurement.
{"formula": "Bi2S6O21", "space_group": "P-1", "property": "point defect", "of": {"defect": "interstitial Bi"}, "method": {"name": "r²SCAN+rVV10 supercell at one k-point, searched from several starting structures in PBEsol, corrected for its size, and set against HSE06's band edges", "program": "VASP 6.6.1, with our DFT code for the band edges and the permittivity, and pydefect 0.10.1 for the correction"}, "notes": ["Charges from +3 to −3 were calculated, in a supercell of 116 atoms whose images lie 11.7 Å apart. There, at one mean-value k-point, away from Γ, VASP relaxed 23 defect structures with PBEsol, and then, with r²SCAN+rVV10, the best at each charge that the defect held. A relaxation stops, often at its first step in the second functional, once it is predicted to gain under 4 meV more in the first or 8 meV in the second, and that gain is counted. One that runs out of steps may have up to 50 meV left. The size correction (after Kumagai and Oba) uses a static permittivity of 10.0 to 16.1 by axis.", "Each charge's spin was chosen at a k-point that splits degenerate levels, and in PBEsol unless another came close there, so a higher one may be the true one. Only its likeliest places were calculated, so a lower one may have been missed. Only the nearest neighbours are listed, so longer bonds may be left out.", "The remaining notes are on the crystal's structure and ground state.", "A crystal with this formula and space group has been made, but this one began from another, predicted structure, and needn't have the same arrangement of atoms.", "Without spin–orbit coupling, a wide gap in r²SCAN+rVV10 of an oxide of Bi is typically within about 10% of the measured edge of absorption.", "With spin–orbit coupling a gap in r²SCAN+rVV10 is usually too narrow, so it needn't be nearer the real one than the gap without."], "caution": "Some of these results are doubtful; see the notes after them.", "values": {"stable_charges": null, "transition_levels": null, "formation_energy_with_fermi_level_at_valence_band_top_eV": null, "formation_energy_with_fermi_level_in_mid_gap_eV": null}, "structure": {"cell": {"a": 6.54, "b": 10.185, "c": 11.474, "alpha": 91.13, "beta": 97.35, "gamma": 94.39}, "sites": [["Bi", "2i", 0.0906, 0.0944, 0.2668], ["Bi", "2i", 0.3416, 0.4136, 0.7239], ["S", "2i", 0.0838, 0.8098, 0.4493], ["S", "2i", 0.1296, 0.446, 0.2349], ["S", "2i", 0.1658, 0.1698, 0.9296], ["S", "2i", 0.2218, 0.6736, 0.9089], ["S", "2i", 0.4247, 0.0672, 0.7746], ["S", "2i", 0.4673, 0.702, 0.5419], ["O", "2i", 0.0169, 0.5118, 0.6894], ["O", "2i", -0.0118, 0.0975, 0.8615], ["O", "2i", 0.0052, 0.4216, 0.1068], ["O", "2i", 0.029, 0.7978, 0.5672], ["O", "2i", 0.0706, 0.2474, 0.6423], ["O", "2i", 0.166, 0.9414, 0.4234], ["O", "2i", 0.1878, 0.7776, 0.8245], ["O", "2i", 0.1698, 0.165, 0.0545], ["O", "2i", 0.2127, 0.3225, 0.2698], ["O", "2i", 0.2107, 0.302, 0.8885], ["O", "2i", 0.2477, 0.7121, 0.0296], ["O", "2i", 0.2681, 0.7153, 0.4406], ["O", "2i", 0.2396, 0.0076, 0.7032], ["O", "2i", 0.2905, 0.5474, 0.2191], ["O", "2i", 0.3686, 0.5831, 0.8756], ["O", "2i", 0.381, 0.6272, 0.6325], ["O", "2i", 0.4115, 0.0191, 0.2044], ["O", "2i", 0.364, 0.0869, 0.9072], ["O", "2i", 0.4058, 0.3741, 0.5253], ["O", "2i", 0.4472, 0.1668, 0.4233], ["O", "2i", 0.5107, 0.803, 0.2637]], "relaxed_in": "r²SCAN+rVV10", "starting_structure": "a calculated one from the Alexandria database"}, "ground_state": {"method": "r²SCAN+rVV10", "program": "our DFT code", "energy_above_hull_meV_per_atom": 0, "magnetic_order": "none"}, "notes_on_the_results": {"notes": ["The band edges are HSE06's, by our DFT code, 6.0 eV apart. Aligned by the mean electrostatic potential, HSE06's valence-band top lies 0.75 eV below r²SCAN+rVV10's, and its conduction-band bottom 0.34 eV above r²SCAN+rVV10's, whose gap is 4.92 eV with the supercell's settings. These values leave out spin–orbit coupling, which narrows the ground state's gap by 1.12 eV. Unless it is said below, a deep level stays put while those edges move, so its depth changes by that edge's shift.", "The defect's levels aren't settled, since at a charge of −1 a run didn't finish or didn't settle.", "The study goes on without counting those runs of the defect, so none of the numbers below is settled. As the Fermi level rises through the gap, the defect's charge goes from +3 to +1, then −1, then −3. (+3/+1) lies 2.66 eV above the valence-band top and 3.36 eV below the conduction-band bottom. It takes more than one electron at once (negative U), and there the charge +2 lies 0.69 eV higher. (+1/−1) lies 3.82 eV above the valence-band top and 2.20 eV below the conduction-band bottom. It takes more than one electron at once (negative U), and there the charge 0 lies 0.68 eV higher. (−1/−3) lies 4.40 eV above the valence-band top and 1.62 eV below the conduction-band bottom. It takes more than one electron at once, but there the charge −2 lies 0.03 eV higher, so near that a negative U isn't shown.", "At a charge of +3, it has 8 O at 2.32 to 2.56 Å. At a charge of +1, it has 5 O at 2.18 to 2.57 Å, and one O atom has moved 2.1 Å off its site. At a charge of −1, it has 6 O at 2.19 to 2.61 Å, and 2 O atoms have moved 1.0 to 1.1 Å off their sites. At a charge of −3, it has 3 O at 2.47 to 2.70 Å and 2 S at 2.58 to 2.69 Å, and 2 O atoms have moved 1.5 to 1.6 Å away from it.", "Formation energy, not settled: 3.47 eV with the Fermi level in mid-gap (−4.86 eV at the valence-band top and −1.14 eV at the conduction-band bottom), under the conditions of growth that favour the defect most, with a chemical potential, counted from the element at 0 K, of −2.84 eV for Bi, in equilibrium with elemental S and solid Bi₂(SO₄)₃ from the Materials Project. Under the conditions that favour it least, it costs 1.99 eV more. Where the energy is below zero, the defect would form until it had moved the Fermi level.", "At a charge of −3 the defect can capture a hole from the valence-band top, which frees 4.38 eV. Its luminescence isn't settled, since its levels aren't, so these numbers are only for information. The atoms then rearrange, by 83.5 amu^½ Å in mass-weighted distance, and give 1.69 eV to phonons, so the emission peaks at 2.68 eV. Of that relaxation, 0.43 eV is the correction for the cell's size, mostly for the ions' polarisation beyond it. The motion and its forces are only those within the cell. An atom moves by 1.5 Å or more, so that distance is too long if a like site lies nearer. By the forces that set off that motion, the phonons' mean energy is 38 meV, and so the Huang–Rhys factor is 44. That makes the band 0.60 eV wide at half its height in the cold, and 0.76 eV at 300 K. The two states' parabolas cross 1.1 eV up, which is the classical barrier to capture without light. Any error in HSE06's gap passes into these energies. This capture is at the level (−2/−3), 4.38 eV above the valence-band top and 1.64 eV below the conduction-band bottom. That isn't among the levels above, since the state at a charge of −2 misses being stable by 0.03 eV where it comes nearest. In that state, with one unpaired electron and 73% of the atoms' spin on two Bi, it has 5 O at 2.24 to 2.68 Å, and 2 O atoms have moved 0.9 to 1.2 Å off their sites.", "At a charge of −1 and −3 at least one starting structure didn't settle, or rearranged the whole cell, and is left out. The search stops at a charge of +3, though the defect has more electrons to lose. So a level may be missing, and the formation energy too high where the Fermi level is low.", "The remaining notes are on the crystal's structure and ground state.", "The crystal's relaxation moved far from the starting structure.", "The crystal's strongest bonds, judged by their lengths, formed layers before its relaxation, and now form a three-dimensional network.", "The ground state's band edges weren't searched for again with spin–orbit coupling, so its gap with that may be too wide."], "on_the_method": {"known_error": "This sort of defect wasn't checked systematically, but donors' levels deeper than 0.1 eV were 0.4 eV from measured ones on average, and anion vacancies' 0.6 eV; formation energies were 0.5 eV off for Schottky and Frenkel pairs, nearly all in halides, and a like calculation of neutral oxygen vacancies was 0.8 eV off."}}, "run_times": {"this_property": ["Our DFT code, r²SCAN single point, 2 runs (58 atoms): 14 s (16 k-points) and 39 s (60 k-points) on 16 vCPUs (AMD EPYC).", "Our DFT code, r²SCAN single point with band energies, 2 runs (58 atoms, 16 k-points): 20 s (bands at 14 k-points) and 51 s (bands at 63 k-points) on 16 vCPUs (AMD EPYC).", "Our DFT code, HSE06 single point with band energies (58 atoms, 8 k-points, bands at 1 k-point): 5.6 min on 32 vCPUs (AMD EPYC).", "Our DFT code, r²SCAN single point with band energies (58 atoms, 32 k-points, bands at 4 k-points): 27 s on 16 vCPUs (AMD EPYC).", "Our DFT code, r²SCAN DFPT Γ-point phonons, permittivity and Born charges with their ground state (58 atoms, 16 k-points, further k-points of its own for the field's response): 5.2 min on 16 vCPUs (AMD EPYC).", "pydefect, finite-size charge corrections, 32 runs: 2 to 8 s each on 4 vCPUs (AMD EPYC), summing to 2.2 min.", "Its runs, timed or not, include those on the perfect crystal, and any on an element, but not those behind its hull of competing phases."]}}